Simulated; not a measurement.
{"formula": "NaPbMnO4", "space_group": "Imma", "property": "orbital make-up of the electronic states", "method": {"name": "r²SCAN+U (U = 1.7 eV on Mn), with Löwdin's projections of the states", "program": "our DFT code", "known_error": "In our tests on eleven compounds of Cr to Ni, VASP's U, which acts on other orbitals than our DFT code's, gave the d states 1 to 9 points more of the valence edge, in one made the lowest empty state another band's, and moved the d states' centre up by up to 0.4 eV and the anion's p down by up to 0.6 in the five where those were compared, while another choice of orbitals often changes a share by 10 to 60% of itself."}, "notes": ["Our DFT code projects the states on free atoms' orbitals, made orthogonal by Löwdin's method, and our own script averages over energy, so counts and shares are approximate.", "A shell's centre is the mean energy of the middle 80% of its filled states, over all its element's atoms, and its marks are the means around their 10% and 90% points. Its count includes its share of the bonds, so a formally empty shell has one too.", "What a shell has below the lowest energy that is counted, as in the 2s bands of N, O and F, is left out, so its count can be short.", "Energies are from the valence-band top, and states are counted down to −12 eV, or −17 for Pb 6s. A shell may have gaps between its marks, so its centre is a mean and needn't be a level. Weight in a distant band can pull a mark far out, and the centre too.", "The U lowers the filled states of the shell that it acts on and raises the empty ones, so these figures depend on its size.", "The shares of the highest filled and the lowest empty state are means over any states that are degenerate with them. Those within 0.3 eV can differ, since a flatter band nearby can outweigh that state.", "The rest of the states lies in shells that aren't named, such as most elements' outer s, or in no orbital, as between the atoms. Most metals' empty p shells aren't projected on, so their neighbours' counts and shares take in part of that weight.", "These states are calculated without spin–orbit coupling, which would split Pb 6p.", "The remaining notes are on the crystal's structure and ground state.", "In our tests on oxides, the gap in r²SCAN with a U missed measured ones by 0.5 eV on average, and was about as often too wide as too narrow.", "r²SCAN+U can choose the wrong magnetic order, or give one to a crystal that really has none."], "caution": "The crystal's structure or ground state is in some doubt; see the notes after the results.", "structure": {"cell": {"a": 5.936, "b": 6.528, "c": 9.7}, "sites": [["Na", "4e", 0, 0.25, 0.6493], ["Pb", "4a", 0, 0, 0], ["Mn", "4c", 0.25, 0.25, 0.25], ["O", "8h", 0, 0.0533, 0.2325], ["O", "8i", 0.2366, 0.25, 0.0099]], "relaxed_in": "r²SCAN+U (U = 1.7 eV on Mn)", "starting_structure": "a calculated one from the Alexandria database"}, "values": {"filled_shells": {"Pb 6s": {"electrons_per_atom": 1.0, "centre_eV": -7.54, "lower_mark_eV": -8.2, "upper_mark_eV": -6.2}, "Pb 6p": {"electrons_per_atom": 0.9, "centre_eV": -3.97, "lower_mark_eV": -5.1, "upper_mark_eV": -2.4}, "Mn 3d": {"electrons_per_atom": 4.9, "centre_eV": -3.58, "lower_mark_eV": -5.4, "upper_mark_eV": -1.1}, "O 2p": {"electrons_per_atom": 5.0, "centre_eV": -2.83, "lower_mark_eV": -5.3, "upper_mark_eV": -1.2}}, "shares_within_0.3_eV_of_the_valence_band_top_percent": {"O 2p": 59, "Mn 3d": 36, "Pb 6p": 1, "the rest": 4}, "shares_within_0.3_eV_of_the_conduction_band_bottom_percent": {"O 2p": 38, "Pb 6s": 24, "Mn 3d": 7, "the rest": 31}, "shares_of_the_highest_filled_state_percent": {"O 2p": 63, "Mn 3d": 33, "the rest": 3}, "shares_of_the_lowest_empty_state_percent": {"O 2p": 35, "Pb 6s": 23, "Mn 3d": 8, "the rest": 35}}, "ground_state": {"method": "r²SCAN+U", "program": "our DFT code", "energy_above_hull_meV_per_atom": 102, "magnetic_order": "antiferromagnetic"}, "notes_on_the_results": {"notes": ["The remaining notes are on the crystal's structure and ground state.", "The electrons with a U may settle in several states, and this is the lowest that a search found in this cell."]}, "run_times": {"this_property": ["Our DFT code, r²SCAN+U single point with density of states (14 atoms, 6×6×6 k-mesh, 12×12×12 k-mesh for the density of states, spin-polarised): 2.0 min on 16 vCPUs (Intel Xeon)."]}}